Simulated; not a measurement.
{"material": "amorphous SiO₂/largely crystalline HfO₂ with an oxide layer of 50% Pa and 50% Ti, at 3.6×10¹⁴ cations/cm²", "family": "thinner and thicker dipole layers between amorphous silica and largely crystalline hafnia", "design": {"dopant": "Pa", "codopant": "Ti", "share": 50, "cations": 4}, "added_cations_1e14_per_cm2": {"Pa": 1.81, "Ti": 1.81}, "method": "Learned potentials made this structure. NEP89 quenched the two films, and PET-MAD relaxed them, and then, with every mass set to 25 u, melted the middle of the stack at 5000 K, held it at 3200 K for 4.5 ps, cooled it to 1400 K in 9 ps and then to 100 K, and relaxed it. r²SCAN at 500 eV (PAW, Γ point, dipole correction) then relaxed it for up to 12 steps, towards 0.12 eV/Å. Atoms tagged 0 stayed where the potentials put them, and those tagged 2 moved as one body. The undoped stacks' and crystalline oxides' values were calculated beforehand in the DFT code, with the same PAW files. A threshold shift is the vacuum step of a blank, which is the same stack with a layer of HfO₂, less this stack's. The blank's layer has as many cations as this one. What HSE06 adds to the blank is taken from a blank with eight. No cell was tested for whether bonds still join the silica to the hafnia.", "check_against_measurements": "At this dose the method failed its check. With La, Al and Y, mean shifts from the blank were 0.165 V off, where predicting no shift gives 0.166, though the three came out in the measured order. From the stack with no layer, which wasn't the check's zero, they were 0.05 V off. The measured values were interpolated or scaled from other doses, and the other elements and quantities are unchecked at this one. No measured shift was compared for Pa. Measured with Ti alone, in other stacks: about +0.25 V for 1 nm of its oxide (Maeng et al., Applied Physics Letters 96, 082905, 2010).", "limits": "There is no silicon channel, gate metal or fixed charge, and the layer was put at the interface by hand. The potentials have no explicit long-range electrostatics. PET-MAD's energies favour large dipoles more than r²SCAN's do, so it probably exaggerates differences between layers. The slab's free faces can set its gap. The melt's height is fixed by an assumed volume for each oxide, which the added thickness mostly repeats.", "note": "This is one small glass. Its step scatters from glass to glass by 0.6 to 1.2 V, depending on the layer, so only the mean of many is a prediction. A state's shares are as the DFT code divides it among the atoms, and another division would give other shares.", "zero_of_the_shifts": "The blank only adds HfO₂ to HfO₂, which should shift nothing, yet its vacuum step lies 0.21 ± 0.05 V from that of the stack with no layer, for an unknown cause. So the zero of these shifts is unsure by about that much, and those from the blank were mostly more negative than the measured ones. This layer's mean shift is negative from the blank and positive from the stack with no layer, so the calculation doesn't show which way it moves a threshold.", "threshold_shift_of_all_cells_V": {"mean": -0.113, "standard_error": 0.058, "cells": 128, "mean_from_the_stack_with_no_layer": 0.1}, "r2SCAN": {"vacuum_step_hafnia_less_silica_eV": -1.288, "slab_gap_eV": 2.711, "highest_filled_state_shares": {"O": 0.95, "Si": 0.0, "Hf": 0.05, "Ti": 0.0, "Pa": 0.0}, "lowest_empty_state_shares": {"O": 0.11, "Si": 0.0, "Hf": 0.01, "Ti": 0.0, "Pa": 0.88}, "threshold_shift_V": -0.55, "largest_force_left_eV_per_angstrom": 0.656, "dopants": {"Pa": {"effective_coordination_number": 6.08, "oxygen_bond_angstrom": 2.189, "share_of_its_oxygens_on_Si": 0.08, "share_of_its_oxygens_on_Hf": 1.0}, "Ti": {"effective_coordination_number": 4.17, "oxygen_bond_angstrom": 1.887, "share_of_its_oxygens_on_Si": 0.0, "share_of_its_oxygens_on_Hf": 0.9}}, "Si_O_Si_bridges": 44, "oxygens_on_one_Si": 8, "O_O_bonds": 0}, "structure_from_the_learned_potentials": {"cell_angstrom": [10.5, 10.5, 28.0], "elements": "O Si Si O O Si Si O O Si O O O O O O Si Si O O O O O Si O O O O O Si O O Si Si Si O O O O O Si O Si O O Si O Si O O O O O O Si Si Si O Si O Si O O O O O Si Si Si O O O O O O O Hf O O Hf Hf O Hf O Hf O O Hf O O O Hf O O Hf O Hf O O Hf O O O O Hf O O O Hf Hf O O O Hf O Hf O Hf O O O Hf O Hf O Hf O O O Hf O O Hf O O Hf O Hf O O O Hf O O O O O O O Ti Ti Pa O O Pa O O", "tags": "0111011010010010000011001111000001011000110100110100011000110100110110001221211212112121121222211112112222122112222121112112211212111221221121221111111111111", "positions_angstrom": [[3.617, 1.126, 7.394], [0.565, 0.77, 11.465], [8.201, 1.061, 11.869], [8.06, 0.776, 10.276], [2.63, 7.328, 5.567], [7.043, 6.529, 11.841], [2.553, 2.737, 11.2], [6.095, 4.151, 5.804], [7.587, 7.048, 13.271], [1.507, 3.139, 6.19], [9.418, 0.23, 6.021], [1.802, 7.93, 10.036], [2.141, 4.634, 5.951], [0.182, 6.115, 6.013], [6.289, 3.019, 10.165], [10.441, 2.784, 5.858], [6.279, 2.517, 5.995], [1.749, 6.162, 6.343], [7.219, 9.412, 6.873], [8.988, 1.961, 7.944], [3.697, 3.354, 12.126], [9.713, 0.608, 12.398], [2.459, 2.173, 5.293], [8.832, 9.543, 6.974], [6.817, 4.929, 11.928], [3.973, 8.938, 10.684], [8.154, 6.891, 10.726], [2.456, 8.278, 12.855], [9.32, 8.074, 6.578], [2.61, 7.685, 8.663], [4.846, 8.746, 6.334], [6.202, 2.205, 7.593], [6.778, 5.261, 6.795], [8.765, 6.72, 14.358], [9.443, 6.507, 6.949], [0.061, 1.254, 9.995], [8.116, 2.672, 12.061], [1.699, 2.822, 7.785], [9.465, 6.393, 8.581], [7.808, 2.2, 5.543], [1.287, 5.161, 11.617], [5.656, 7.136, 11.273], [3.26, 8.761, 6.111], [0.032, 5.972, 11.052], [5.09, 1.649, 5.278], [9.194, 1.832, 6.319], [2.963, 1.767, 9.948], [2.447, 8.728, 11.307], [9.324, 9.931, 8.472], [8.654, 4.368, 10.138], [3.969, 6.852, 8.977], [2.619, 8.9, 7.588], [6.53, 4.688, 8.294], [1.417, 9.955, 11.338], [7.453, 3.742, 11.049], [3.077, 2.262, 8.421], [6.088, 8.315, 7.24], [6.265, 6.781, 6.75], [9.24, 5.888, 10.079], [1.585, 1.82, 12.121], [3.602, 1.123, 5.763], [1.576, 3.915, 10.62], [8.343, 5.433, 6.45], [1.749, 6.509, 7.951], [7.062, 0.382, 12.753], [1.1, 4.592, 13.199], [5.746, 3.326, 8.672], [9.23, 0.892, 9.151], [4.932, 7.795, 9.986], [5.972, 8.356, 8.873], [3.092, 10.142, 5.26], [4.138, 3.494, 8.521], [1.374, 9.68, 19.067], [0.288, 7.952, 20.716], [0.337, 9.704, 22.671], [10.15, 7.508, 14.006], [1.703, 9.702, 21.196], [4.662, 0.114, 14.755], [3.319, 3.244, 14.825], [6.951, 2.695, 21.215], [10.258, 0.692, 15.401], [5.54, 0.95, 20.726], [6.56, 0.706, 14.631], [3.774, 4.752, 17.057], [9.543, 4.446, 22.307], [2.683, 5.933, 11.864], [8.395, 9.7, 22.736], [0.143, 3.93, 14.923], [6.254, 7.997, 17.17], [8.063, 4.445, 20.928], [8.41, 10.262, 15.124], [6.951, 6.196, 21.214], [3.138, 9.7, 22.73], [8.397, 6.199, 22.736], [1.702, 2.701, 21.193], [4.339, 1.79, 17.073], [0.536, 7.947, 18.482], [9.271, 2.524, 15.828], [8.22, 7.245, 15.799], [6.955, 9.697, 21.21], [9.078, 7.716, 18.201], [1.215, 7.685, 16.657], [5.581, 2.695, 22.687], [5.536, 4.445, 20.728], [1.701, 6.202, 21.196], [2.817, 7.952, 20.912], [1.338, 9.964, 14.915], [8.066, 7.947, 20.923], [9.541, 7.948, 22.306], [7.587, 6.177, 17.491], [1.604, 2.728, 19.087], [5.537, 7.941, 20.727], [8.396, 2.695, 22.74], [9.544, 0.949, 22.305], [5.582, 6.194, 22.687], [5.518, 0.902, 18.526], [0.286, 4.451, 20.715], [5.105, 3.899, 15.762], [2.59, 6.259, 15.024], [0.879, 2.093, 14.519], [0.339, 2.701, 22.672], [0.323, 4.233, 18.587], [1.297, 6.088, 18.9], [4.284, 4.449, 22.308], [5.581, 9.698, 22.677], [1.455, 7.965, 14.544], [0.996, 4.577, 16.656], [2.82, 0.95, 20.91], [1.415, 1.26, 16.834], [4.285, 7.948, 22.308], [7.049, 9.871, 19.042], [6.556, 6.428, 19.103], [0.569, 1.018, 18.64], [2.816, 4.454, 20.912], [0.337, 6.199, 22.673], [3.386, 4.882, 13.423], [0.291, 0.955, 20.714], [4.286, 0.948, 22.307], [9.828, 10.388, 17.36], [9.616, 2.448, 18.554], [8.068, 0.948, 20.92], [7.978, 2.9, 17.434], [3.139, 2.701, 22.723], [3.139, 6.202, 22.728], [6.31, 2.566, 14.857], [6.788, 2.487, 19.005], [4.5, 9.677, 18.608], [3.643, 7.154, 18.02], [5.088, 5.195, 14.332], [5.076, 7.947, 18.701], [2.583, 6.005, 16.932], [7.932, 9.347, 17.17], [6.751, 4.459, 16.829], [9.112, 5.141, 14.528], [3.004, 1.212, 15.428], [8.972, 4.782, 17.964], [6.915, 0.893, 16.908]]}, "structure_after_r2SCAN": {"cell_angstrom": [10.5, 10.5, 28.0], "elements": "O Si Si O O Si Si O O Si O O O O O O Si Si O O O O O Si O O O O O Si O O Si Si Si O O O O O Si O Si O O Si O Si O O O O O O Si Si Si O Si O Si O O O O O Si Si Si O O O O O O O Hf O O Hf Hf O Hf O Hf O O Hf O O O Hf O O Hf O Hf O O Hf O O O O Hf O O O Hf Hf O O O Hf O Hf O Hf O O O Hf O Hf O Hf O O O Hf O O Hf O O Hf O Hf O O O Hf O O O O O O O Ti Ti Pa O O Pa O O", "tags": "0111011010010010000011001111000001011000110100110100011000110100110110001221211212112121121222211112112222122112222121112112211212111221221121221111111111111", "positions_angstrom": [[3.617, 1.126, 7.394], [0.516, 0.707, 11.503], [8.157, 1.143, 11.853], [8.053, 0.809, 10.272], [2.63, 7.328, 5.567], [6.964, 6.554, 11.782], [2.534, 2.67, 11.199], [6.095, 4.151, 5.804], [7.432, 7.123, 13.208], [1.507, 3.139, 6.19], [9.418, 0.23, 6.021], [1.773, 7.911, 10.02], [2.141, 4.634, 5.951], [0.182, 6.115, 6.013], [6.276, 3.009, 10.169], [10.441, 2.784, 5.858], [6.279, 2.517, 5.995], [1.749, 6.162, 6.343], [7.219, 9.412, 6.873], [8.988, 1.961, 7.944], [3.66, 3.32, 12.123], [9.642, 0.638, 12.452], [2.459, 2.173, 5.293], [8.832, 9.543, 6.974], [6.754, 4.954, 11.893], [3.908, 8.964, 10.649], [8.102, 6.9, 10.695], [2.47, 8.227, 12.846], [9.32, 8.074, 6.578], [2.61, 7.685, 8.663], [4.846, 8.746, 6.334], [6.202, 2.205, 7.593], [6.778, 5.261, 6.795], [8.598, 6.742, 14.271], [9.443, 6.507, 6.949], [0.05, 1.221, 10.035], [8.169, 2.757, 12.038], [1.699, 2.822, 7.785], [9.465, 6.393, 8.581], [7.808, 2.2, 5.543], [1.207, 5.096, 11.581], [5.58, 7.163, 11.25], [3.26, 8.761, 6.111], [-0.012, 5.952, 11.019], [5.09, 1.649, 5.278], [9.194, 1.832, 6.319], [2.963, 1.734, 9.936], [2.395, 8.691, 11.304], [9.324, 9.931, 8.472], [8.6, 4.389, 10.093], [3.969, 6.852, 8.977], [2.619, 8.9, 7.588], [6.53, 4.688, 8.294], [1.24, 9.816, 11.417], [7.425, 3.778, 11.026], [3.077, 2.262, 8.421], [6.088, 8.315, 7.24], [6.265, 6.781, 6.75], [9.196, 5.899, 10.059], [1.649, 1.668, 12.135], [3.602, 1.123, 5.763], [1.485, 3.798, 10.648], [8.343, 5.433, 6.45], [1.749, 6.509, 7.951], [6.928, 0.609, 12.703], [0.947, 4.56, 13.152], [5.746, 3.326, 8.672], [9.228, 0.892, 9.15], [4.896, 7.831, 9.962], [5.972, 8.356, 8.873], [3.092, 10.142, 5.26], [4.138, 3.494, 8.521], [1.037, 9.712, 18.892], [-0.058, 7.972, 20.516], [-0.009, 9.723, 22.471], [10.005, 7.471, 13.894], [1.357, 9.721, 20.996], [4.409, 0.344, 14.458], [3.031, 3.208, 14.747], [6.606, 2.714, 21.015], [9.948, 0.639, 15.192], [5.194, 0.969, 20.526], [6.327, 0.841, 14.573], [3.336, 4.672, 17.144], [9.197, 4.465, 22.107], [2.595, 5.871, 11.826], [8.049, 9.719, 22.537], [-0.128, 3.902, 14.782], [5.95, 7.98, 16.963], [7.717, 4.464, 20.728], [8.101, 10.24, 14.96], [6.605, 6.215, 21.014], [2.792, 9.719, 22.531], [8.051, 6.218, 22.536], [1.356, 2.72, 20.994], [4.044, 1.838, 16.857], [0.211, 7.983, 18.317], [9.026, 2.455, 15.596], [8.044, 7.294, 15.693], [6.609, 9.716, 21.01], [8.773, 7.73, 18.08], [0.983, 7.736, 16.512], [5.235, 2.714, 22.487], [5.19, 4.464, 20.528], [1.355, 6.221, 20.996], [2.472, 7.972, 20.712], [1.103, 9.953, 14.716], [7.72, 7.966, 20.723], [9.196, 7.967, 22.106], [7.256, 6.2, 17.325], [1.238, 2.742, 18.883], [5.191, 7.96, 20.528], [8.05, 2.714, 22.54], [9.198, 0.968, 22.105], [5.236, 6.213, 22.487], [5.171, 0.862, 18.331], [-0.06, 4.47, 20.515], [4.672, 3.762, 15.965], [2.385, 6.236, 14.975], [0.664, 2.057, 14.379], [-0.007, 2.72, 22.472], [-0.051, 4.23, 18.395], [0.974, 6.111, 18.696], [3.939, 4.468, 22.109], [5.235, 9.717, 22.478], [1.299, 7.932, 14.441], [0.661, 4.572, 16.487], [2.474, 0.969, 20.71], [1.128, 1.192, 16.644], [3.939, 7.968, 22.109], [6.655, 9.795, 18.875], [6.278, 6.497, 18.95], [0.217, 1.044, 18.424], [2.47, 4.473, 20.713], [-0.008, 6.218, 22.473], [3.264, 4.844, 13.432], [-0.055, 0.974, 20.515], [3.94, 0.967, 22.107], [9.539, 10.323, 17.136], [9.266, 2.445, 18.251], [7.722, 0.967, 20.72], [7.592, 2.978, 17.103], [2.793, 2.72, 22.523], [2.793, 6.222, 22.528], [6.391, 2.665, 15.305], [6.487, 2.426, 18.696], [4.102, 9.676, 18.419], [3.4, 7.147, 17.859], [4.866, 5.052, 14.479], [4.815, 8.001, 18.528], [2.268, 6.021, 16.878], [7.643, 9.301, 17.0], [6.263, 4.562, 16.919], [8.869, 5.15, 14.421], [2.617, 1.185, 15.149], [8.634, 4.762, 17.653], [6.447, 0.578, 16.708]]}, "run_times": ["melt and quench of 2 cells with the learned potential PET-MAD, 64 runs (157 atoms): 2,881 to 5,072 s each on 4 vCPUs (AMD EPYC, Intel Xeon).", "r²SCAN relaxation, 128 runs (157 atoms): 194 to 1,286 s each on 16 vCPUs (AMD EPYC, Intel Xeon).", "HSE06 single point, 4 runs (157 atoms): 409 to 692 s each on 16 vCPUs (AMD EPYC)."]}